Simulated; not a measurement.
{"formula": "SrMn5Cl12", "space_group": "C2/m", "property": "refractive index and optical absorption", "method": {"name": "r²SCAN+U+rVV10 by independent particles, moved to HSE06's gap, without excitons, local fields, phonons or spin–orbit coupling", "program": "dft", "known_error": "We have no test on magnets, and in our tests on 54 other crystals with direct gaps over 1.2 eV, it missed the refractive index measured below the gap by 3% on average."}, "notes": ["In a magnet one shift for all transitions is crude, and those within an ion's own shell, which colour many such crystals, are missing. Local fields would lower the index and the absorption most for light polarised perpendicular to its layers. In our tests on four layered semiconductors, that index less the one within the layers was 0.2 to 0.6 too high, so a large birefringence may be half the real one, and a small one many times too small or of the wrong sign.", "The onsets share the error of HSE06's gap. We have no test on such salts of divalent manganese, and in our tests on ten ionic halides without moments, to which it gave 4 to 6 eV, HSE06 was 1.1 to 2.6 eV narrower than the measured band gap.", "Coordinates of k are in the reciprocal axes of the conventional cell.", "The remaining notes are on the crystal's structure and ground state.", "In our tests on five chlorides and bromides, the gap in r²SCAN with a U was up to 1.5 eV too narrow.", "r²SCAN+U+rVV10 can choose the wrong magnetic order, or give one to a crystal that really has none."], "caution": "The crystal's structure or ground state is in some doubt; see the notes after the results.", "values": {"refractive_index_at_long_wavelengths": 1.79, "electronic_permittivity": 3.2, "refractive_index_at_589_nm": 1.82, "refractive_index_at_589_nm_by_polarisation": {"perpendicular to the ab plane": 1.78, "along b": 1.83, "along a": 1.83}, "birefringence_at_long_wavelengths": 0.044, "birefringence_at_589_nm": 0.048, "abbe_number": 41, "onset_of_direct_absorption_at_1_per_μm_eV": 5.51, "onset_above_band_gap_eV": 0.78, "onset_of_direct_absorption_at_10_per_μm_eV": 6.58, "direct_absorption_at_589_nm_per_μm": 0, "efficiency_of_an_ideal_solar_cell_0.5_μm_thick_by_direct_absorption_percent": 0.0}, "structure": {"cell": {"a": 6.573, "b": 11.384, "c": 11.789, "beta": 100.71}, "sites": [["Sr", "2a", 0, 0, 0], ["Mn", "2d", 0, 0.5, 0.5], ["Mn", "4g", 0, 0.3333, 0], ["Mn", "4h", 0, 0.1666, 0.5], ["Cl", "4i", 0.1263, 0, 0.3821], ["Cl", "4i", 0.3285, 0, 0.8739], ["Cl", "8j", 0.1289, 0.3339, 0.3849], ["Cl", "8j", 0.2274, 0.1853, 0.1262]], "relaxed_in": "r²SCAN+U+rVV10 (U = 1.7 eV on Mn)", "starting_structure": "a calculated one from the Alexandria database"}, "ground_state": {"method": "r²SCAN+U+rVV10", "program": "dft", "energy_above_hull_meV_per_atom": 36, "magnetic_order": "ferrimagnetic", "kind_of_order_is_decided_in_this_method": false}, "notes_on_the_results": {"notes": ["Every transition is moved up by 0.78 eV, which makes the least direct gap 4.80 eV, as in HSE06. The band gap in HSE06 is 4.73 eV, and without phonons nothing is absorbed between the two. The calculated cell is nearly 3 copies of a smaller one, whose bands it folds together, so the least direct gap here may be an indirect gap of that smaller cell.", "The transition across r²SCAN+U+rVV10's least direct gap, at a point near k = (0.22, 1, 0.39) in this cell's folded zone, is forbidden or nearly so: its Kane energy 2|p|²/m is under 0.01 eV. The first transition at that point whose mean Kane energy is 1 eV or more lies 1.88 eV higher.", "Direct absorption that is under 1 per μm, but can still matter in a thick piece, begins at the least direct gap of 4.80 eV.", "Some polarisation reaches 1 per μm at 5.37 eV, and at 5.80 eV all of them do, a spread of 0.42 eV. The first polarisation lies perpendicular to the ab plane and the last along a, 87° apart. In between, the strongest absorption falls back to 2.0 per μm, at 5.70 eV.", "Up to 12 eV, the mean ε₂, smoothed by 0.1 eV, has peaks of 4.3 at 8.9 eV and 5.1 at 11.1 eV.", "The remaining notes are on the crystal's structure and ground state.", "The magnetic order is undecided, since the lowest states are too close to rank with confidence."]}, "run_times": {"this_property": ["HSE06 single point with band energies (18 atoms, 12 k-points, bands at 8 k-points, spin-polarised): 82 s on 16 vCPUs (AMD EPYC).", "r²SCAN+U+rVV10 single point with independent-particle optics (18 atoms, 96 k-points, 197 bands, k·p interpolation between the k-points, spin-polarised): 78 s on 16 vCPUs (AMD EPYC).", "r²SCAN+U+rVV10 single point with independent-particle optics (18 atoms, 96 k-points, 1 k-point for the optics, 71 empty bands, spin-polarised): 2.2 min on 16 vCPUs (Intel Xeon).", "Together these used 78 vCPU-minutes."]}}